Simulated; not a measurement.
{"formula": "Sc2Al3", "space_group": "Fdd2", "property": "Bader charges", "method": {"name": "r²SCAN, with Bader's analysis of the density", "program": "our DFT code", "known_error": "In our tests on over 100 crystals, our DFT code's and VASP's mean charges of an element differed by 0.01 e in the median, and by about 0.3 e at most, in perchlorates, where our DFT code's match a calculation with all the electrons."}, "notes": ["Sites are numbered by element in the order of the structure's list, and are given only where an element's atoms differ by 0.05 e or more.", "A Bader charge is not an oxidation state: in a salt it's usually smaller, and in an alloy it also counts how the atoms share the space.", "Our own script averages the atoms' charges, and gives any maximum of the density on a bond between two like atoms of a non-metal or metalloid to those atoms.", "Electrons between the atoms, as in an electride, count as an atom's unless the density has a maximum there."], "values": {"mean_charges_e": {"Sc": 1.39, "Al": -0.92}, "charges_of_unlike_sites_e": {"Al1": -0.88, "Al2": -0.95}, "mean_basin_volumes_Å3": {"Sc": 12.7, "Al": 23.5}}, "structure": {"cell": {"a": 9.69, "b": 14.088, "c": 5.626}, "sites": [["Sc", "16b", 0.0688, 0.1968, 0], ["Al", "8a", 0, 0, 0.1468], ["Al", "16b", 0.0678, 0.1159, 0.5071]], "relaxed_in": "r²SCAN", "starting_structure": "a calculated one, made by putting other elements into a structure from the Materials Project or the Crystallography Open Database and relaxing it with the learned potential PET-OMat"}, "ground_state": {"method": "r²SCAN", "program": "our DFT code", "energy_above_hull_meV_per_atom": 58, "magnetic_order": "none"}, "run_times": {"this_property": ["Our DFT code, r²SCAN single point with Bader charges (10 atoms, 525 k-points): 33 s on 4 vCPUs (AMD EPYC)."]}}